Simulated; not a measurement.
{"formula": "Ti3CrIr12", "space_group": "P4/mmm", "property": "Bader charges", "method": {"name": "r²SCAN, with Bader's analysis of the density", "program": "our DFT code", "known_error": "In our tests on over 100 crystals, our DFT code's and VASP's mean charges of an element differed by 0.01 e in the median, and by about 0.3 e at most, in perchlorates, where our DFT code's match a calculation with all the electrons."}, "notes": ["Sites are numbered by element in the order of the structure's list, and are given only where an element's atoms differ by 0.05 e or more.", "A Bader charge is not an oxidation state: in a salt it's usually smaller, and in an alloy it also counts how the atoms share the space.", "Our own script averages the atoms' charges, and gives any maximum of the density on a bond between two like atoms of a non-metal or metalloid to those atoms.", "Electrons between the atoms, as in an electride, count as an atom's unless the density has a maximum there.", "The values leave out spin–orbit coupling.", "The remaining notes are on the crystal's structure and ground state.", "r²SCAN puts the magnetic metals Cr, Fe and Co too low in energy beside many of their compounds, so one that has been made can seem unstable, most of all where that element is among its competing phases.", "r²SCAN can give a metal moments that are too large, or that the real one lacks, and can choose the wrong order."], "caution": "The crystal's structure or ground state is in some doubt; see the notes after the results.", "values": {"mean_charges_e": {"Ti": 1.64, "Cr": 1.15, "Ir": -0.51}, "charges_of_unlike_sites_e": {"Ir1": -0.57, "Ir2": -0.36, "Ir3": -0.55, "Ir4": -0.55, "Ir5": -0.46}, "mean_basin_volumes_Å3": {"Ti": 8.3, "Cr": 8.7, "Ir": 16.1}}, "structure": {"cell": {"a": 3.837, "c": 15.371}, "sites": [["Ti", "1a", 0, 0, 0], ["Ti", "2g", 0, 0, 0.2491], ["Cr", "1b", 0, 0, 0.5], ["Ir", "1c", 0.5, 0.5, 0], ["Ir", "1d", 0.5, 0.5, 0.5], ["Ir", "2h", 0.5, 0.5, 0.252], ["Ir", "4i", 0, 0.5, 0.1261], ["Ir", "4i", 0, 0.5, 0.3785]], "relaxed_in": "r²SCAN", "starting_structure": "a calculated one from the Alexandria database"}, "ground_state": {"method": "r²SCAN", "program": "our DFT code", "energy_above_hull_meV_per_atom": 5, "magnetic_order": "antiferromagnetic", "kind_of_order_is_decided_in_this_method": false}, "notes_on_the_results": {"notes": ["The remaining notes are on the crystal's structure and ground state.", "The magnetic order is undecided, since the lowest states are too close to rank with confidence."]}, "run_times": {"this_property": ["Our DFT code, r²SCAN single point with Bader charges (32 atoms, 576 k-points, spin-polarised): 7.3 min on 16 vCPUs (Intel Xeon)."]}}